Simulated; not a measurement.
{"formula": "IrV2S4", "space_group": "C2/m", "property": "orbital make-up of the electronic states", "method": {"name": "r²SCAN, with Löwdin's projections of the states", "program": "our DFT code", "known_error": "In our tests on 61 crystals, our DFT code and VASP agreed within 0.05 eV on a centre and 1 point on a share nine times in ten, but another choice of orbitals often changes a share by 10 to 60% of itself, and typically moves a centre by 0.1 eV, or by 0.3 for an early metal's d and 0.7 for a metal's p."}, "notes": ["Our DFT code projects the states on free atoms' orbitals, made orthogonal by Löwdin's method, and our own script averages over energy, so counts and shares are approximate.", "A shell's centre is the mean energy of the middle 80% of its filled states, over all its element's atoms, and its marks are the means around their 10% and 90% points. Its count includes its share of the bonds, so a formally empty shell has one too.", "Energies are from the Fermi level, and states are counted down to −12 eV, or −17 for V 3d and S 3p. A shell may have gaps between its marks, so its centre is a mean and needn't be a level. Weight in a distant band can pull a mark far out, and the centre too.", "Densities of states are of both spins, and are converged to about 5%, except beside narrow peaks and in dips. Those at the Fermi level are averaged over about 0.1 eV, so beside a steep edge they take in its tail.", "The rest of the states lies in shells that aren't named, such as most elements' outer s, or in no orbital, as between the atoms. Most metals' empty p shells aren't projected on, so their neighbours' counts and shares take in part of that weight.", "These states are calculated without spin–orbit coupling, which would split Ir 5d.", "The remaining notes are on the crystal's structure and ground state.", "Without a U, r²SCAN can turn an insulating sulfide or selenide with moments into a metal, as r²SCAN did GaV₄S₈ in our tests, though most such metals had no gap in HSE06 either.", "r²SCAN can give a metal moments that are too large, or that the real one lacks, and can choose the wrong order."], "caution": "The crystal's structure or ground state is in some doubt; see the notes after the results.", "structure": {"cell": {"a": 12.207, "b": 3.466, "c": 5.962, "beta": 115.46}, "sites": [["Ir", "2a", 0, 0, 0], ["V", "4i", 0.2682, 0, 0.3107], ["S", "4i", 0.1108, 0, 0.4391], ["S", "4i", 0.3679, 0, 0.0219]], "relaxed_in": "r²SCAN", "starting_structure": "a calculated one from the Alexandria database"}, "values": {"filled_shells": {"Ir 5d": {"electrons_per_atom": 7.6, "centre_eV": -3.64, "lower_mark_eV": -6.5, "upper_mark_eV": -1.4}, "V 3d": {"electrons_per_atom": 3.8, "centre_eV": -2.16, "lower_mark_eV": -6.1, "upper_mark_eV": -0.4}, "S 3p": {"electrons_per_atom": 4.6, "centre_eV": -4.61, "lower_mark_eV": -6.9, "upper_mark_eV": -2.0}}, "states_at_the_fermi_level_per_eV_per_atom": 0.27, "mean_states_per_eV_per_atom_in_ranges_from_the_fermi_level": {"−1.5 to 0 eV": 0.52, "−0.3 to 0 eV": 0.43, "0 to 0.3 eV": 0.25, "0 to 1.5 eV": 0.47}, "shares_at_the_fermi_level_percent": {"V 3d": 59, "Ir 5d": 19, "S 3p": 17, "the rest": 4}, "states_at_the_fermi_level_per_eV_per_atom_of_its_element": {"Ir 5d": 0.36, "V 3d": 0.57, "S 3p": 0.083}}, "ground_state": {"method": "r²SCAN", "program": "our DFT code", "energy_above_hull_meV_per_atom": 79, "magnetic_order": "antiferromagnetic"}, "notes_on_the_results": {"notes": ["Within 1.5 eV of the Fermi level the density of states, per eV and atom and averaged over about 0.1 eV, is highest (0.80) at −0.90 eV. It stays above half of that from −1.23 to −0.48 eV. Within 1.5 eV of the Fermi level it is lowest (0.22) at −0.35 eV.", "The remaining notes are on the crystal's structure and ground state.", "In its magnetic order, a distortion shifts atoms by up to 0.02 Å, which is averaged out in the structure that is given."]}, "run_times": {"this_property": ["Our DFT code, r²SCAN single point with density of states (14 atoms, 294 k-points, 1,440-point k-mesh for the density of states, spin-polarised): 78 s on 16 vCPUs (AMD EPYC)."]}}